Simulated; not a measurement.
{"formula": "RbLiRe2O8", "space_group": "C2/m", "property": "orbital make-up of the electronic states", "method": {"name": "r²SCAN, with Löwdin's projections of the states", "program": "our DFT code", "known_error": "In our tests on 61 crystals, our DFT code and VASP agreed within 0.05 eV on a centre and 1 point on a share nine times in ten, but another choice of orbitals often changes a share by 10 to 60% of itself, and typically moves a centre by 0.1 eV, or by 0.3 for an early metal's d and 0.7 for a metal's p."}, "notes": ["Our DFT code projects the states on free atoms' orbitals, made orthogonal by Löwdin's method, and our own script averages over energy, so counts and shares are approximate.", "A shell's centre is the mean energy of the middle 80% of its filled states, over all its element's atoms, and its marks are the means around their 10% and 90% points. Its count includes its share of the bonds, so a formally empty shell has one too.", "What a shell has below the lowest energy that is counted, as in the 2s bands of N, O and F, is left out, so its count can be short.", "Energies are from the valence-band top, and states are counted down to −12 eV, or −17 for Rb 4p. A shell may have gaps between its marks, so its centre is a mean and needn't be a level. Weight in a distant band can pull a mark far out, and the centre too.", "The shares of the highest filled and the lowest empty state are means over any states that are degenerate with them. Those within 0.3 eV can differ, since a flatter band nearby can outweigh that state.", "The rest of the states lies in shells that aren't named, such as most elements' outer s, or in no orbital, as between the atoms. Most metals' empty p shells aren't projected on, so their neighbours' counts and shares take in part of that weight.", "These states are calculated without spin–orbit coupling, which would split Rb 4p and Re 5d.", "The remaining notes are on the crystal's structure and ground state.", "The gap in r²SCAN is typically 20 to 30% too narrow, by our tests."], "values": {"filled_shells": {"Rb 4p": {"electrons_per_atom": 6.0, "centre_eV": -7.65, "lower_mark_eV": -7.7, "upper_mark_eV": -7.6}, "Re 5d": {"electrons_per_atom": 3.9, "centre_eV": -3.91, "lower_mark_eV": -4.4, "upper_mark_eV": -3.6}, "O 2p": {"electrons_per_atom": 4.7, "centre_eV": -1.71, "lower_mark_eV": -4.1, "upper_mark_eV": -0.2}}, "shares_within_0.3_eV_of_the_valence_band_top_percent": {"O 2p": 99, "the rest": 1}, "shares_within_0.3_eV_of_the_conduction_band_bottom_percent": {"Re 5d": 49, "O 2p": 44, "the rest": 6}, "shares_of_the_highest_filled_state_percent": {"O 2p": 98, "the rest": 2}, "shares_of_the_lowest_empty_state_percent": {"Re 5d": 47, "O 2p": 43, "the rest": 9}}, "structure": {"cell": {"a": 11.44, "b": 5.557, "c": 7.331, "beta": 116.26}, "sites": [["Rb", "2a", 0, 0, 0], ["Li", "2d", 0, 0.5, 0.5], ["Re", "4i", 0.1947, 0, 0.6629], ["O", "4i", 0.1827, 0, 0.4196], ["O", "4i", 0.356, 0, 0.8392], ["O", "8j", 0.1157, 0.2495, 0.6975]], "relaxed_in": "r²SCAN", "starting_structure": "a calculated one from the Alexandria database"}, "ground_state": {"method": "r²SCAN", "program": "our DFT code", "energy_above_hull_meV_per_atom": 48, "magnetic_order": "none"}, "notes_on_the_results": {"notes": ["The highest energy at which Rb 4p holds most of the states is −7.54 eV, and the next band begins 2.95 eV above that."]}, "run_times": {"this_property": ["Our DFT code, r²SCAN single point with density of states (12 atoms, 100 k-points, 1,296-point k-mesh for the density of states): 21 s on 16 vCPUs (Intel Xeon)."]}}